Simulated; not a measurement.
{"formula": "BaCa2V2O8", "space_group": "R-3", "property": "infrared spectrum", "method": {"name": "r²SCAN, from the harmonic vibrations at Γ and the Born charges", "program": "dft", "known_error": "In our tests of r²SCAN on 200 measured infrared and Raman lines of 41 crystals, half of the frequencies were within 1.6% and nine in ten within 7%, soft ones worst, but no intensity was compared with a measurement."}, "notes": ["By symmetry, the optical modes are 6Ag + 6Eg, seen in Raman spectra alone; and 6Au + 6Eu, seen in infrared spectra alone.", "Only a few kinds of bond are examined in naming a mode's motion, so it may also stretch others.", "The lines are at their harmonic, transverse frequencies. Stability away from Γ wasn't calculated. Intensities are areas, averaged over directions and for a mole of the formula as it's written. A relative one has the largest as 100, and is null where symmetry forbids the line. Brackets give the direction of the field that is absorbed. Only the main shares of the kinetic energy are given.", "The remaining notes are on the crystal's structure and ground state.", "In our tests on thirteen oxides of pentavalent V, the gap in r²SCAN was from 13% narrower than the measured one to 30% wider, and more often wider."], "structure": {"cell": {"a": 5.562, "c": 19.838}, "sites": [["Ba", "3a", 0, 0, 0], ["Ca", "6c", 0, 0, 0.199], ["V", "6c", 0, 0, 0.4115], ["O", "6c", 0, 0, 0.3264], ["O", "18f", 0.0096, 0.4191, 0.2269]], "relaxed_in": "r²SCAN", "starting_structure": "a calculated one from the Open Quantum Materials Database"}, "values": {"infrared_active_lines": 12, "strongest_line_cm-1": 770, "its_intensity_km_per_mol": 4446, "total_intensity_km_per_mol": 9307, "highest_polar_longitudinal_frequency_cm-1": 936, "lines": [{"frequency_cm-1": 87, "symmetry": "Eu (⊥ c)", "relative_intensity": 4, "raman_active": false, "kinetic_energy": "Ba 62%, O 24%"}, {"frequency_cm-1": 142, "symmetry": "Eg", "relative_intensity": null, "raman_active": true, "kinetic_energy": "O 54%, V 42%", "motion": "shifts VO₄ groups"}, {"frequency_cm-1": 152, "symmetry": "Ag", "relative_intensity": null, "raman_active": true, "kinetic_energy": "Ca 87%"}, {"frequency_cm-1": 158, "symmetry": "Au (∥ c)", "relative_intensity": 10, "raman_active": false, "kinetic_energy": "Ba 42%, V 25%, O 24%"}, {"frequency_cm-1": 182, "symmetry": "Au (∥ c)", "relative_intensity": 6, "raman_active": false, "kinetic_energy": "Ca 68%, Ba 27%"}, {"frequency_cm-1": 194, "symmetry": "Eu (⊥ c)", "relative_intensity": 14, "raman_active": false, "kinetic_energy": "Ca 49%, O 46%"}, {"frequency_cm-1": 202, "symmetry": "Ag", "relative_intensity": null, "raman_active": true, "kinetic_energy": "V 58%, O 39%", "motion": "shifts VO₄ groups"}, {"frequency_cm-1": 211, "symmetry": "Eg", "relative_intensity": null, "raman_active": true, "kinetic_energy": "O 66%, Ca 33%", "motion": "turns VO₄ groups"}, {"frequency_cm-1": 230, "symmetry": "Ag", "relative_intensity": null, "raman_active": true, "kinetic_energy": "O 88%", "motion": "turns VO₄ groups"}, {"frequency_cm-1": 235, "symmetry": "Eu (⊥ c)", "relative_intensity": 20, "raman_active": false, "kinetic_energy": "O 60%, Ca 26%"}, {"frequency_cm-1": 242, "symmetry": "Eg", "relative_intensity": null, "raman_active": true, "kinetic_energy": "Ca 61%, O 32%"}, {"frequency_cm-1": 286, "symmetry": "Au (∥ c)", "relative_intensity": 0, "raman_active": false, "kinetic_energy": "O 95%", "motion": "turns VO₄ groups"}, {"frequency_cm-1": 351, "symmetry": "Eg", "relative_intensity": null, "raman_active": true, "kinetic_energy": "O 99%", "motion": "bends VO₄ groups"}, {"frequency_cm-1": 360, "symmetry": "Eu (⊥ c)", "relative_intensity": 2, "raman_active": false, "kinetic_energy": "O 83%, V 17%", "motion": "bends VO₄ groups"}, {"frequency_cm-1": 363, "symmetry": "Au (∥ c)", "relative_intensity": 11, "raman_active": false, "kinetic_energy": "O 80%, V 17%", "motion": "bends VO₄ groups"}, {"frequency_cm-1": 401, "symmetry": "Eu (⊥ c)", "relative_intensity": 1, "raman_active": false, "kinetic_energy": "O 97%", "motion": "bends VO₄ groups"}, {"frequency_cm-1": 415, "symmetry": "Eg", "relative_intensity": null, "raman_active": true, "kinetic_energy": "O 86%", "motion": "bends VO₄ groups"}, {"frequency_cm-1": 433, "symmetry": "Ag", "relative_intensity": null, "raman_active": true, "kinetic_energy": "O 97%", "motion": "bends VO₄ groups"}, {"frequency_cm-1": 768, "symmetry": "Eg", "relative_intensity": null, "raman_active": true, "kinetic_energy": "O 63%, V 37%", "motion": "stretches V–O antisymmetrically"}, {"frequency_cm-1": 770, "symmetry": "Eu (⊥ c)", "relative_intensity": 100, "raman_active": false, "kinetic_energy": "O 62%, V 38%", "motion": "stretches V–O antisymmetrically"}, {"frequency_cm-1": 808, "symmetry": "Au (∥ c)", "relative_intensity": 23, "raman_active": false, "kinetic_energy": "O 83%, V 17%", "motion": "stretches V–O"}, {"frequency_cm-1": 840, "symmetry": "Ag", "relative_intensity": null, "raman_active": true, "kinetic_energy": "O 91%", "motion": "stretches V–O"}, {"frequency_cm-1": 863, "symmetry": "Ag", "relative_intensity": null, "raman_active": true, "kinetic_energy": "O 73%, V 27%", "motion": "stretches V–O"}, {"frequency_cm-1": 870, "symmetry": "Au (∥ c)", "relative_intensity": 18, "raman_active": false, "kinetic_energy": "O 84%, V 15%", "motion": "stretches V–O"}]}, "ground_state": {"method": "r²SCAN", "program": "dft", "energy_above_hull_meV_per_atom": 0, "magnetic_order": "none"}, "notes_on_the_results": {"notes": ["The Born charges, as means over directions and each element's atoms, are 2.71 for Ba, 2.84 for Ca, 3.41 for V and −1.90 for O. A line's dipole needn't follow from the mean Born charges, since their principal values run from −3.34 to −1.02 for O."]}, "run_times": {"this_property": ["r²SCAN DFPT Γ-point phonons, permittivity and Born charges with their ground state (13 atoms, 4×4×4 k-mesh, further k-points of its own for the field's response): 42 s on 16 vCPUs (Intel Xeon)."]}}